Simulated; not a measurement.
{"formula": "YAlO3", "space_group": "Pnma", "property": "surface energy and band edges", "of": {"face": "(0 0 1)", "termination": "2 O, with O at 0.63 Å beneath it as cut"}, "method": {"name": "r²SCAN on a slab, with HSE06 for the band edges that are marked so", "program": "dft", "known_error": "In our tests on ten faces, ionisation energies were on average 0.4 eV off in HSE06 and 0.8 in r²SCAN, and up to 1.1 and 1.7 too low (MgO), and seven faces' affinities 0.3 and 0.4 eV off on average, and up to 0.9 and 1.2; the surface energy is untested."}, "notes": ["The band edges are the crystal's own, and leave out the face's states in the gap.", "The cut breaks 15.3 Y–O (2.25 to 2.46 Å) and 10.2 Al–O (1.91 Å) bonds per nm², for the two new faces together.", "The slab is bare and stoichiometric. A learned potential (PET-OMat) chose its cut and starting positions, from which r²SCAN relaxed it, with its middle held. A reconstruction may have been missed.", "The remaining notes are on the crystal's structure and ground state.", "The gap in r²SCAN is typically 20 to 30% too narrow, by our tests."], "caution": "Some of these results are doubtful; see the notes after them.", "structure": {"cell": {"a": 5.326, "b": 7.378, "c": 5.18}, "sites": [["Y", "4c", 0.0528, 0.25, 0.4879], ["Al", "4a", 0, 0, 0], ["O", "4c", 0.4783, 0.25, 0.584], ["O", "8d", 0.2066, 0.5443, 0.7063]], "relaxed_in": "r²SCAN", "starting_structure": "a calculated one from the Materials Project", "slab": {"atoms": 60, "thickness_A": 15.5, "surface_cell": {"a": 5.33, "b": 7.38, "gamma": 90.0}}}, "values": {"surface_energy_J_per_m2": 1.81, "ionisation_energy_eV": 6.81, "electron_affinity_eV": 0.55, "ionisation_energy_hse06_eV": 7.52, "electron_affinity_hse06_eV": 0.16, "gap_at_face_eV": 4.12, "filled_surface_states_above_valence_top_eV": 0.48, "empty_surface_states_below_conduction_bottom_eV": 1.66, "tensile_surface_stress_averaged_over_directions_N_per_m": 2.8, "outer_atoms_move_out_from_slab_middle_A": {"O": -0.18}}, "ground_state": {"method": "r²SCAN", "program": "dft", "energy_above_hull_meV_per_atom": 0, "magnetic_order": "none"}, "notes_on_the_results": {"notes": ["The gap is wider than any in our tests, so the band edges may be off by more than in those."]}, "run_times": {"this_property": ["The learned potential PET-OMat, screening and relaxations of candidate slabs, 5 runs (at most 128 atoms): from 71 s (1 face) to 7.2 min (12 faces) on 16 vCPUs, summing to 14 min.", "r²SCAN relaxation in a fixed cell, 6 runs (cell with vacuum): from 66 s (40 atoms, 12 k-points, 5 steps) to 5.7 min (100 atoms, 8 k-points, 8 steps) on 16 vCPUs, summing to 18 min.", "r²SCAN single point, 8 runs: from 7 s (20 atoms, 72 k-points) to 51 s (40 atoms, 12 k-points, cell with vacuum) on 4 vCPUs (AMD EPYC), summing to 3.7 min.", "r²SCAN single point, 8 runs: from 9 s (20 atoms, 1,089 k-points) to 1.8 min (60 atoms, 121 k-points, cell with vacuum) on 16 vCPUs, summing to 5.8 min.", "r²SCAN single point with band energies, 3 runs (12 k-points, cell with vacuum): from 66 s (60 atoms, bands at 22 k-points) to 5.1 min (100 atoms, bands at 18 k-points) on 16 vCPUs, summing to 8.8 min.", "r²SCAN single point with band energies, 2 runs (20 atoms, bands at 1 k-point): 5 s (24 k-points) and 6 s (32 k-points) on 4 vCPUs (AMD EPYC).", "HSE06 single point with band energies (20 atoms, 24 k-points, bands at 4 k-points): 1.8 min on 16 vCPUs (Intel Xeon).", "HSE06 single point, 3 runs (6 k-points, cell with vacuum): from 2.1 min (40 atoms) to 23 min (60 atoms) on 16 vCPUs, summing to 28 min.", "Together these used 20 vCPU-hours.", "These runs were for 4 cuts of its faces together."]}}